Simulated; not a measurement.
{"material": "amorphous Nd₂O₃ on InP", "family": "amorphous insulators on silicon, germanium and other cubic channels", "design": {"channel": "InP", "host": "Nd", "guest": null, "share": 0.4, "nitrogen": 0}, "what": "one periodic stack of amorphous Nd₂O₃ and InP(001), with two interfaces", "formula": "In48Nd52O90P40", "method": "A stack is periodic, with two abrupt interfaces on InP(001), and has no native oxide, interlayer, hydrogen or fixed charge. Both of the channel's faces end in In. The insulator has just enough extra anions to take the electrons of the faces' cut bonds. The insulator was melted and quenched between the faces by the learned potential PET-MAD, with every mass set to 25 u, under restraints that keep the channel whole, its back bonds free of anions, the anions apart and the film unpolarised. Then r²SCAN relaxed it for up to about eight steps at one k-point, with the channel's inner planes held, and lined up the two sides by the potentials at their atoms. The insulator's edges are medians over 6 cells of the glass alone, which PET-MAD quenched and r²SCAN relaxed. They are from PBE0 with 1/ε∞ of exact exchange, in one snapshot of PET-MAD's zero-point and 300 K vibrations. The channel's edges are HSE06's at r²SCAN's lattice, with the valence edge raised as spin–orbit coupling raises r²SCAN's. The code is our DFT code, but for the channel's lattice and spin–orbit shift and the glass's ε∞, which are VASP's.", "check_against_measurements": {"summary": "This method failed its check, against internal photoemission from one group on 12 channels and photoemission from seven groups on silicon. Between channels, a change in the insulator's conduction edge over the channel's valence edge was 0.68 eV off (root mean square), where 0.5 was allowed and predicting no change gives 0.70. A change of insulator was 0.69 eV off for electrons, against 0.64, and 0.87 for holes, against 0.92. Without silica, both were about twice as far off as predicting no change. Against internal photoemission, the conduction edges of insulators other than silica lay 0.5 eV too low on silicon, on average, and 0.5 eV too high on germanium. Barriers for holes were 0.7 eV too high on average, and Al₂O₃'s and HfO₂'s on silicon 0.9 to 2.3 eV too high. Nine of the alloy channels weren't compared, SiGe among them. The channel's gap, which the barrier for electrons subtracts, is unchecked, as are the density, the permittivity and the bonds.", "properties": {}}, "known_limit": "Where our DFT code holds a lanthanide's 4f shell in the core, it uses pslibrary's PAW files with an added f projector. That projector was set by agreement with VASP, so a repeat in VASP isn't wholly independent.", "caveats": ["The potential feels no long-range field, and it sets where the ions near the interface end up, and so the interface's dipole. Melting eight pairs again in r²SCAN moved their mean barriers by up to 0.7 eV, and the standard errors leave that out.", "A stack has a gap if r²SCAN gives it over 0.3 eV at its one k-point. The others are averaged in, and the mean is unsound if they are the majority.", "The learned potential treated Nd as La. DFT has Nd with its 4f shell in the core, so the edges leave out any 4f levels.", "By our own rule, a cell is partly crystallised if its cations' strongest Bragg peak is over half a perfect crystal's. Glassy ones have 0.15 to 0.4 of it, and some lie between.", "The hybrid's gaps of these glasses can miss those of real films by about 2 eV either way. Silica's is 9.9 eV against a measured 8.9 (Afanas'ev and Stesmans, 2000)."], "this_stack": {"electron_barrier_ev": 2.057, "hole_barrier_ev": 1.567, "r2scan_gap_at_one_k_point_ev": 1.712}, "mean_of_all_stacks": {"electron_barrier_ev": 2.23, "hole_barrier_ev": 1.393, "percent_with_a_gap": 100.0}, "partly_crystallised": false, "strongest_bragg_peak_of_the_cations": 0.29, "mean_atom_of_the_channel_faces": {"bonds_to_insulator_anions": 2.125, "bonds_to_insulator_cations": 0.0, "bonds_along_the_face": 0.0, "share_with_under_four_bonds": 0.062}, "largest_force_left_ev_angstrom": 0.303, "quench_ps": 13.8, "structure_from_learned_potential": {"lattice_angstrom": [[11.81, 0.0, 0.0], [0.0, 11.81, 0.0], [0.0, 0.0, 35.045]], "sites_fractional": [["In", 0.9994, 0.0285, 0.4164], ["In", 0.2399, 0.2273, 0.4186], ["In", 0.0231, 0.5218, 0.4202], ["In", 0.248, 0.7638, 0.427], ["In", 0.4958, 0.9799, 0.4132], ["In", 0.7163, 0.233, 0.4236], ["In", 0.5123, 0.5054, 0.4256], ["In", 0.7351, 0.7406, 0.4279], ["P", 0.1297, 0.3747, 0.3798], ["P", 0.3736, 0.1188, 0.3771], ["P", 0.1199, 0.8803, 0.3812], ["P", 0.3741, 0.6266, 0.3848], ["P", 0.6185, 0.3745, 0.3804], ["P", 0.8617, 0.1402, 0.3784], ["P", 0.6359, 0.8635, 0.3775], ["P", 0.8757, 0.6326, 0.3831], ["In", 0.0013, 0.2559, 0.3367], ["In", 0.2445, 0.9952, 0.3359], ["In", 0.9994, 0.7521, 0.3378], ["In", 0.2552, 0.503, 0.3384], ["In", 0.4983, 0.25, 0.3362], ["In", 0.7512, 0.0003, 0.3363], ["In", 0.4966, 0.7434, 0.3378], ["In", 0.7521, 0.5024, 0.3388], ["P", 0.125, 0.125, 0.2949], ["P", 0.375, 0.375, 0.2949], ["P", 0.125, 0.625, 0.2949], ["P", 0.375, 0.875, 0.2949], ["P", 0.625, 0.125, 0.2949], ["P", 0.875, 0.375, 0.2949], ["P", 0.625, 0.625, 0.2949], ["P", 0.875, 0.875, 0.2949], ["In", 0.0, 0.0, 0.2527], ["In", 0.25, 0.25, 0.2527], ["In", 0.0, 0.5, 0.2527], ["In", 0.25, 0.75, 0.2527], ["In", 0.5, 0.0, 0.2527], ["In", 0.75, 0.25, 0.2527], ["In", 0.5, 0.5, 0.2527], ["In", 0.75, 0.75, 0.2527], ["P", 0.125, 0.375, 0.2106], ["P", 0.375, 0.125, 0.2106], ["P", 0.125, 0.875, 0.2106], ["P", 0.375, 0.625, 0.2106], ["P", 0.625, 0.375, 0.2106], ["P", 0.875, 0.125, 0.2106], ["P", 0.625, 0.875, 0.2106], ["P", 0.875, 0.625, 0.2106], ["In", 0.0, 0.25, 0.1685], ["In", 0.25, 0.0, 0.1685], ["In", 0.0, 0.75, 0.1685], ["In", 0.25, 0.5, 0.1685], ["In", 0.5, 0.25, 0.1685], ["In", 0.75, 0.0, 0.1685], ["In", 0.5, 0.75, 0.1685], ["In", 0.75, 0.5, 0.1685], ["P", 0.125, 0.125, 0.1264], ["P", 0.375, 0.375, 0.1264], ["P", 0.125, 0.625, 0.1264], ["P", 0.375, 0.875, 0.1264], ["P", 0.625, 0.125, 0.1264], ["P", 0.875, 0.375, 0.1264], ["P", 0.625, 0.625, 0.1264], ["P", 0.875, 0.875, 0.1264], ["In", 0.015, 0.9851, 0.0832], ["In", 0.2592, 0.2398, 0.0853], ["In", 0.0027, 0.4982, 0.086], ["In", 0.2468, 0.7545, 0.0833], ["In", 0.4989, 0.0011, 0.0836], ["In", 0.7415, 0.2575, 0.0847], ["In", 0.5102, 0.4921, 0.0839], ["In", 0.7606, 0.7396, 0.085], ["P", 0.1386, 0.3754, 0.0464], ["P", 0.3717, 0.118, 0.0376], ["P", 0.133, 0.8662, 0.0323], ["P", 0.388, 0.6329, 0.0458], ["P", 0.6113, 0.3604, 0.037], ["P", 0.8884, 0.1299, 0.0495], ["P", 0.6283, 0.8612, 0.0435], ["P", 0.8871, 0.6196, 0.0406], ["In", 0.0065, 0.2631, 0.0075], ["In", 0.281, 0.9812, 0.9853], ["In", 0.0371, 0.6976, 0.9927], ["In", 0.2676, 0.5018, 0.0079], ["In", 0.4296, 0.2529, 0.9823], ["In", 0.7491, 0.0107, 0.017], ["In", 0.4914, 0.7593, 0.9983], ["In", 0.7691, 0.4732, 0.0058], ["Nd", 0.2611, 0.1434, 0.5822], ["Nd", 0.5328, 0.4865, 0.9335], ["O", 0.0231, 0.1659, 0.9587], ["O", 0.7216, 0.6797, 0.7955], ["Nd", 0.8455, 0.5531, 0.904], ["Nd", 0.8818, 0.6785, 0.6651], ["O", 0.0559, 0.5669, 0.668], ["O", 0.2437, 0.4736, 0.7116], ["O", 0.275, 0.231, 0.6521], ["Nd", 0.2549, 0.4243, 0.6464], ["O", 0.9251, 0.0796, 0.7048], ["Nd", 0.0202, 0.4932, 0.5846], ["O", 0.4477, 0.6411, 0.6544], ["O", 0.717, 0.2849, 0.7219], ["O", 0.6365, 0.5247, 0.8731], ["O", 0.009, 0.9998, 0.8764], ["Nd", 0.5698, 0.252, 0.7632], ["Nd", 0.5641, 0.492, 0.6276], ["Nd", 0.1299, 0.0164, 0.815], ["O", 0.5133, 0.1392, 0.8678], ["O", 0.7635, 0.0407, 0.554], ["O", 0.3386, 0.7667, 0.7291], ["O", 0.3497, 0.6646, 0.5238], ["Nd", 0.2596, 0.7287, 0.7956], ["Nd", 0.3325, 0.9847, 0.7327], ["O", 0.405, 0.8616, 0.4447], ["Nd", 0.2925, 0.3479, 0.7641], ["Nd", 0.3654, 0.788, 0.909], ["O", 0.7247, 0.5203, 0.6757], ["O", 0.3389, 0.1301, 0.9458], ["O", 0.52, 0.9011, 0.8883], ["O", 0.8731, 0.1809, 0.6329], ["O", 0.0126, 0.8333, 0.5424], ["Nd", 0.4869, 0.2268, 0.4893], ["Nd", 0.0815, 0.9806, 0.5049], ["Nd", 0.1847, 0.5097, 0.9067], ["O", 0.4343, 0.0926, 0.6127], ["O", 0.2126, 0.6906, 0.8853], ["O", 0.4916, 0.458, 0.4829], ["O", 0.1589, 0.6695, 0.5869], ["O", 0.0924, 0.819, 0.8247], ["Nd", 0.1232, 0.671, 0.5137], ["Nd", 0.0412, 0.4941, 0.7331], ["Nd", 0.1967, 0.705, 0.6866], ["Nd", 0.4676, 0.9857, 0.8321], ["O", 0.9174, 0.3474, 0.5452], ["O", 0.8771, 0.8888, 0.7845], ["O", 0.7155, 0.5322, 0.9536], ["O", 0.6015, 0.0999, 0.441], ["Nd", 0.8356, 0.7318, 0.5586], ["O", 0.8837, 0.4201, 0.7804], ["O", 0.647, 0.6015, 0.4481], ["Nd", 0.9322, 0.7043, 0.801], ["Nd", 0.3578, 0.2606, 0.8777], ["O", 0.4372, 0.3147, 0.8171], ["O", 0.1089, 0.6864, 0.7545], ["O", 0.2946, 0.8276, 0.643], ["Nd", 0.0883, 0.3098, 0.4928], ["Nd", 0.8017, 0.4491, 0.5044], ["O", 0.8387, 0.3424, 0.8851], ["O", 0.5037, 0.8186, 0.5592], ["O", 0.7085, 0.8105, 0.4834], ["Nd", 0.9216, 0.1674, 0.5711], ["O", 0.5406, 0.2745, 0.9327], ["O", 0.0921, 0.161, 0.5355], ["O", 0.9649, 0.148, 0.8116], ["O", 0.3146, 0.9286, 0.794], ["O", 0.1457, 0.0268, 0.7462], ["Nd", 0.6645, 0.2787, 0.8604], ["Nd", 0.3528, 0.7026, 0.5927], ["O", 0.9645, 0.6878, 0.9395], ["O", 0.9496, 0.42, 0.4619], ["O", 0.1169, 0.3472, 0.781], ["O", 0.5907, 0.6956, 0.7216], ["Nd", 0.1462, 0.101, 0.9124], ["O", 0.529, 0.9517, 0.7249], ["O", 0.382, 0.4958, 0.5944], ["Nd", 0.9896, 0.9116, 0.7289], ["O", 0.2426, 0.9616, 0.5537], ["O", 0.8897, 0.8357, 0.6157], ["O", 0.8652, 0.5931, 0.6055], ["O", 0.4747, 0.6709, 0.9475], ["O", 0.8092, 0.8568, 0.6997], ["O", 0.4479, 0.7199, 0.8404], ["O", 0.4317, 0.9011, 0.9689], ["Nd", 0.6853, 0.8434, 0.7534], ["O", 0.9671, 0.327, 0.7021], ["O", 0.6495, 0.9156, 0.8178], ["Nd", 0.3448, 0.4499, 0.529], ["Nd", 0.4706, 0.2098, 0.6633], ["Nd", 0.0043, 0.3486, 0.8381], ["Nd", 0.4385, 0.5686, 0.7213], ["Nd", 0.0459, 0.8028, 0.8922], ["O", 0.684, 0.5852, 0.5415], ["O", 0.8802, 0.3575, 0.9801], ["O", 0.63, 0.928, 0.6375], ["O", 0.3862, 0.2594, 0.5446], ["O", 0.8893, 0.635, 0.7341], ["O", 0.4452, 0.4071, 0.673], ["O", 0.4043, 0.1839, 0.7342], ["O", 0.1524, 0.462, 0.5293], ["Nd", 0.5703, 0.0009, 0.579], ["Nd", 0.5047, 0.8229, 0.6739], ["O", 0.5137, 0.0415, 0.5138], ["O", 0.9379, 0.5982, 0.5279], ["O", 0.0762, 0.0639, 0.6124], ["O", 0.0909, 0.3336, 0.6176], ["O", 0.2008, 0.9145, 0.9334], ["Nd", 0.7308, 0.5293, 0.7462], ["Nd", 0.8876, 0.2276, 0.7546], ["O", 0.1377, 0.6276, 0.4474], ["O", 0.0192, 0.5234, 0.868], ["O", 0.7382, 0.1187, 0.8875], ["O", 0.8531, 0.732, 0.8652], ["Nd", 0.8265, 0.024, 0.8362], ["Nd", 0.8408, 0.2069, 0.9369], ["Nd", 0.7941, 0.3381, 0.6633], ["O", 0.1582, 0.3072, 0.8833], ["O", 0.332, 0.542, 0.7834], ["Nd", 0.4739, 0.5196, 0.8285], ["O", 0.1139, 0.1315, 0.4473], ["O", 0.3782, 0.4642, 0.8847], ["O", 0.7152, 0.1863, 0.8042], ["O", 0.5506, 0.4503, 0.7631], ["Nd", 0.5523, 0.0558, 0.9282], ["O", 0.3575, 0.4073, 0.9683], ["O", 0.1631, 0.5879, 0.971], ["Nd", 0.6506, 0.7458, 0.8537], ["Nd", 0.0968, 0.867, 0.6054], ["Nd", 0.374, 0.8885, 0.5104], ["O", 0.9125, 0.9949, 0.4676], ["Nd", 0.7267, 0.0093, 0.4894], ["O", 0.6207, 0.3067, 0.6329], ["Nd", 0.0644, 0.1859, 0.6646], ["Nd", 0.8125, 0.9829, 0.6503], ["O", 0.7063, 0.2699, 0.4814], ["O", 0.0527, 0.8232, 0.6737], ["Nd", 0.5606, 0.6686, 0.5058], ["O", 0.2688, 0.0854, 0.856], ["O", 0.2939, 0.2931, 0.4702], ["O", 0.1958, 0.839, 0.4807], ["O", 0.7131, 0.0755, 0.966]]}, "structure_after_r2scan": {"lattice_angstrom": [[11.81, 0.0, 0.0], [0.0, 11.81, 0.0], [0.0, 0.0, 35.045]], "sites_fractional": [["In", 0.9885, 0.0362, 0.4198], ["In", 0.2353, 0.2256, 0.4194], ["In", 0.0219, 0.5235, 0.4223], ["In", 0.2429, 0.772, 0.4294], ["In", 0.4933, 0.9828, 0.4169], ["In", 0.7061, 0.2394, 0.4264], ["In", 0.504, 0.5089, 0.4286], ["In", 0.7256, 0.7433, 0.4294], ["P", 0.1282, 0.3769, 0.3803], ["P", 0.3718, 0.1179, 0.378], ["P", 0.1131, 0.8867, 0.383], ["P", 0.3696, 0.6321, 0.3861], ["P", 0.6106, 0.3792, 0.3816], ["P", 0.8546, 0.1466, 0.3797], ["P", 0.6313, 0.8678, 0.3784], ["P", 0.8718, 0.6344, 0.3848], ["In", 0.0003, 0.2557, 0.3379], ["In", 0.2427, 0.9942, 0.3371], ["In", 0.9987, 0.7525, 0.3395], ["In", 0.2556, 0.5038, 0.3395], ["In", 0.4971, 0.2494, 0.3373], ["In", 0.7515, 0.0012, 0.3375], ["In", 0.4959, 0.7435, 0.339], ["In", 0.7507, 0.5022, 0.3404], ["P", 0.125, 0.125, 0.2949], ["P", 0.375, 0.375, 0.2949], ["P", 0.125, 0.625, 0.2949], ["P", 0.375, 0.875, 0.2949], ["P", 0.625, 0.125, 0.2949], ["P", 0.875, 0.375, 0.2949], ["P", 0.625, 0.625, 0.2949], ["P", 0.875, 0.875, 0.2949], ["In", 0.0, 0.0, 0.2527], ["In", 0.25, 0.25, 0.2527], ["In", 0.0, 0.5, 0.2527], ["In", 0.25, 0.75, 0.2527], ["In", 0.5, 0.0, 0.2527], ["In", 0.75, 0.25, 0.2527], ["In", 0.5, 0.5, 0.2527], ["In", 0.75, 0.75, 0.2527], ["P", 0.125, 0.375, 0.2106], ["P", 0.375, 0.125, 0.2106], ["P", 0.125, 0.875, 0.2106], ["P", 0.375, 0.625, 0.2106], ["P", 0.625, 0.375, 0.2106], ["P", 0.875, 0.125, 0.2106], ["P", 0.625, 0.875, 0.2106], ["P", 0.875, 0.625, 0.2106], ["In", 0.0, 0.25, 0.1685], ["In", 0.25, 0.0, 0.1685], ["In", 0.0, 0.75, 0.1685], ["In", 0.25, 0.5, 0.1685], ["In", 0.5, 0.25, 0.1685], ["In", 0.75, 0.0, 0.1685], ["In", 0.5, 0.75, 0.1685], ["In", 0.75, 0.5, 0.1685], ["P", 0.125, 0.125, 0.1264], ["P", 0.375, 0.375, 0.1264], ["P", 0.125, 0.625, 0.1264], ["P", 0.375, 0.875, 0.1264], ["P", 0.625, 0.125, 0.1264], ["P", 0.875, 0.375, 0.1264], ["P", 0.625, 0.625, 0.1264], ["P", 0.875, 0.875, 0.1264], ["In", 0.0141, 0.9849, 0.0817], ["In", 0.2586, 0.2401, 0.0835], ["In", 0.0023, 0.4979, 0.0845], ["In", 0.2461, 0.7548, 0.082], ["In", 0.4973, 0.0019, 0.0822], ["In", 0.7427, 0.2567, 0.0836], ["In", 0.5098, 0.492, 0.0829], ["In", 0.7593, 0.7417, 0.0837], ["P", 0.1371, 0.3744, 0.0436], ["P", 0.3724, 0.1204, 0.034], ["P", 0.1324, 0.8646, 0.0296], ["P", 0.3876, 0.6337, 0.0443], ["P", 0.6097, 0.3582, 0.036], ["P", 0.8886, 0.13, 0.0474], ["P", 0.6269, 0.8641, 0.0411], ["P", 0.8847, 0.6186, 0.0391], ["In", 0.0029, 0.2632, 0.0035], ["In", 0.282, 0.9836, 0.9808], ["In", 0.0352, 0.6918, 0.9898], ["In", 0.2687, 0.5024, 0.0051], ["In", 0.4311, 0.2547, 0.9772], ["In", 0.741, 0.0206, 0.014], ["In", 0.4875, 0.7618, 0.9956], ["In", 0.7638, 0.4743, 0.0032], ["Nd", 0.2457, 0.1515, 0.5836], ["Nd", 0.5311, 0.4911, 0.9289], ["O", 0.0136, 0.1708, 0.9531], ["O", 0.7238, 0.6748, 0.7962], ["Nd", 0.8479, 0.5527, 0.9011], ["Nd", 0.8819, 0.6829, 0.6646], ["O", 0.0641, 0.575, 0.6684], ["O", 0.2362, 0.4828, 0.714], ["O", 0.2527, 0.2461, 0.6519], ["Nd", 0.2343, 0.4409, 0.6484], ["O", 0.9134, 0.0927, 0.7037], ["Nd", 0.0159, 0.4991, 0.5807], ["O", 0.4551, 0.669, 0.6553], ["O", 0.7152, 0.3122, 0.7244], ["O", 0.6351, 0.5431, 0.8721], ["O", 0.0068, 0.9994, 0.8735], ["Nd", 0.5663, 0.266, 0.7627], ["Nd", 0.5483, 0.5007, 0.6321], ["Nd", 0.126, 0.0134, 0.813], ["O", 0.5055, 0.1285, 0.8633], ["O", 0.7482, 0.0554, 0.5549], ["O", 0.3343, 0.7724, 0.7305], ["O", 0.3473, 0.6789, 0.5251], ["Nd", 0.2572, 0.7331, 0.7979], ["Nd", 0.3385, 0.9761, 0.7368], ["O", 0.4018, 0.8652, 0.448], ["Nd", 0.2955, 0.3667, 0.7629], ["Nd", 0.3701, 0.7883, 0.906], ["O", 0.7203, 0.5308, 0.673], ["O", 0.3417, 0.1331, 0.9403], ["O", 0.5305, 0.8949, 0.888], ["O", 0.8609, 0.1934, 0.6316], ["O", 0.0035, 0.8383, 0.5417], ["Nd", 0.4748, 0.2365, 0.4943], ["Nd", 0.0749, 0.9857, 0.5072], ["Nd", 0.1887, 0.511, 0.9035], ["O", 0.4163, 0.1036, 0.6133], ["O", 0.2164, 0.6943, 0.8819], ["O", 0.4752, 0.4738, 0.4864], ["O", 0.1495, 0.6677, 0.5818], ["O", 0.0913, 0.8178, 0.8248], ["Nd", 0.1174, 0.6813, 0.5145], ["Nd", 0.0374, 0.4964, 0.734], ["Nd", 0.1792, 0.7211, 0.6913], ["Nd", 0.4851, 0.9665, 0.8297], ["O", 0.9111, 0.3528, 0.5433], ["O", 0.883, 0.8896, 0.7832], ["O", 0.713, 0.5301, 0.9506], ["O", 0.5997, 0.1023, 0.4447], ["Nd", 0.8333, 0.7296, 0.559], ["O", 0.8907, 0.4261, 0.7805], ["O", 0.6387, 0.6054, 0.4501], ["Nd", 0.9367, 0.7055, 0.7991], ["Nd", 0.3579, 0.2626, 0.8735], ["O", 0.4541, 0.3237, 0.8174], ["O", 0.1051, 0.6804, 0.7583], ["O", 0.2499, 0.8201, 0.6391], ["Nd", 0.0833, 0.3125, 0.4941], ["Nd", 0.7991, 0.4575, 0.504], ["O", 0.8331, 0.3433, 0.8826], ["O", 0.4915, 0.8321, 0.5622], ["O", 0.6939, 0.8165, 0.4846], ["Nd", 0.9082, 0.1754, 0.5702], ["O", 0.5366, 0.2803, 0.9254], ["O", 0.0793, 0.1657, 0.5359], ["O", 0.9654, 0.1521, 0.8079], ["O", 0.3159, 0.9301, 0.7975], ["O", 0.1459, 0.0054, 0.7455], ["Nd", 0.6577, 0.2697, 0.8583], ["Nd", 0.3446, 0.7132, 0.5956], ["O", 0.9623, 0.6878, 0.937], ["O", 0.9447, 0.4162, 0.4612], ["O", 0.1231, 0.3623, 0.7821], ["O", 0.6003, 0.6895, 0.725], ["Nd", 0.1429, 0.103, 0.9086], ["O", 0.5341, 0.937, 0.7342], ["O", 0.3682, 0.5125, 0.598], ["Nd", 0.9765, 0.9294, 0.7269], ["O", 0.2307, 0.9713, 0.5541], ["O", 0.8787, 0.8377, 0.6149], ["O", 0.8697, 0.5989, 0.6051], ["O", 0.4652, 0.6687, 0.9458], ["O", 0.7837, 0.8587, 0.6969], ["O", 0.4506, 0.7304, 0.8389], ["O", 0.4321, 0.9032, 0.9647], ["Nd", 0.6961, 0.8363, 0.7574], ["O", 0.9583, 0.3383, 0.701], ["O", 0.6666, 0.9139, 0.8188], ["Nd", 0.3347, 0.4662, 0.5336], ["Nd", 0.4446, 0.2265, 0.6636], ["Nd", 0.0094, 0.3506, 0.837], ["Nd", 0.4321, 0.586, 0.7218], ["Nd", 0.0492, 0.8027, 0.8899], ["O", 0.6833, 0.5932, 0.5413], ["O", 0.8737, 0.3575, 0.9784], ["O", 0.6275, 0.9553, 0.6387], ["O", 0.3671, 0.275, 0.5468], ["O", 0.8873, 0.6402, 0.7328], ["O", 0.4275, 0.4265, 0.6754], ["O", 0.4095, 0.191, 0.7318], ["O", 0.1475, 0.4692, 0.5261], ["Nd", 0.5552, 0.0122, 0.5811], ["Nd", 0.549, 0.8256, 0.6794], ["O", 0.4987, 0.0501, 0.5159], ["O", 0.9346, 0.6025, 0.5247], ["O", 0.0568, 0.0665, 0.612], ["O", 0.0795, 0.3462, 0.6156], ["O", 0.2039, 0.9186, 0.9287], ["Nd", 0.7276, 0.5329, 0.744], ["Nd", 0.8791, 0.2415, 0.7541], ["O", 0.1335, 0.6346, 0.4479], ["O", 0.0207, 0.5212, 0.8682], ["O", 0.7344, 0.1148, 0.8855], ["O", 0.8588, 0.728, 0.8647], ["Nd", 0.8319, 0.0305, 0.8346], ["Nd", 0.8329, 0.2142, 0.934], ["Nd", 0.7786, 0.3445, 0.6641], ["O", 0.1612, 0.3157, 0.8833], ["O", 0.3341, 0.553, 0.7837], ["Nd", 0.4776, 0.5282, 0.8267], ["O", 0.107, 0.1364, 0.449], ["O", 0.3792, 0.4684, 0.8813], ["O", 0.7128, 0.1912, 0.8017], ["O", 0.544, 0.4628, 0.7616], ["Nd", 0.5479, 0.0571, 0.9235], ["O", 0.3647, 0.4126, 0.9661], ["O", 0.1597, 0.5803, 0.9677], ["Nd", 0.662, 0.7428, 0.8542], ["Nd", 0.0833, 0.8685, 0.6056], ["Nd", 0.3651, 0.8948, 0.5137], ["O", 0.9012, 0.0074, 0.471], ["Nd", 0.7149, 0.0098, 0.4924], ["O", 0.6038, 0.3157, 0.6369], ["Nd", 0.0468, 0.2016, 0.6609], ["Nd", 0.8122, 0.9886, 0.6484], ["O", 0.6853, 0.2941, 0.482], ["O", 0.0303, 0.8289, 0.6749], ["Nd", 0.5531, 0.673, 0.5072], ["O", 0.2445, 0.1088, 0.8524], ["O", 0.2939, 0.2882, 0.4702], ["O", 0.1891, 0.8482, 0.4818], ["O", 0.6988, 0.0932, 0.9647]]}, "definitions": "The barrier for holes is the channel's valence edge less the insulator's, and that for electrons is the insulator's conduction edge less the channel's. By our own rule, the glass's valence edge passes over one filled level for every 20 anions, which in oxides usually puts it 0.2 to 0.7 eV under the highest, and with nitrogen can put it further. Its conduction edge passes over up to as many empty levels that are spread over fewer than ten atoms.", "run_times": ["r²SCAN and HSE06 on the channel's crystal in our DFT code (8 atoms): 28 s on 16 vCPUs (AMD EPYC).", "melt, quench and vibrations of the glass with PET-MAD, 6 runs (95 atoms): 1,860 to 2,078 s each on 4 vCPUs (AMD EPYC).", "r²SCAN relaxation of the glass in our DFT code, 6 runs (95 atoms): 143 to 691 s each on 16 vCPUs (AMD EPYC, Intel Xeon).", "levels of the glass in our DFT code, once with HSE06 and twice with dielectric-dependent PBE0, 6 runs (95 atoms): 255 to 420 s each on 16 vCPUs (AMD EPYC, Intel Xeon).", "melt and quench of the insulator on the channel with PET-MAD, 10 runs (230 atoms): 624 to 1,561 s each on 16 vCPUs (AMD EPYC, Intel Xeon).", "r²SCAN relaxation of the stack in our DFT code, 10 runs (230 atoms): 299 to 681 s each on 16 vCPUs (AMD EPYC, Intel Xeon)."]}